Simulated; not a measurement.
{"formula": "Hg4CdAs2I4", "space_group": "P2_1", "property": "Bader charges", "method": {"name": "r²SCAN+rVV10, with Bader's analysis of the density", "program": "our DFT code", "known_error": "In our tests on over 100 crystals, our DFT code's and VASP's mean charges of an element differed by 0.01 e in the median, and by about 0.3 e at most, in perchlorates, where our DFT code's match a calculation with all the electrons."}, "notes": ["A Bader charge is not an oxidation state: in a salt it's usually smaller, and in an alloy it also counts how the atoms share the space.", "Our own script averages the atoms' charges, and gives any maximum of the density on a bond between two like atoms of a non-metal or metalloid to those atoms.", "The values leave out spin–orbit coupling.", "The remaining notes are on the crystal's structure and ground state.", "With spin–orbit coupling a gap in r²SCAN+rVV10 is usually too narrow, so it needn't be nearer the real one than the gap without."], "caution": "The crystal's structure or ground state is in some doubt; see the notes after the results.", "structure": {"cell": {"a": 7.933, "b": 12.98, "c": 8.115, "beta": 115.77}, "sites": [["Hg", "2a", 0.016, 0, 0.4411], ["Hg", "2a", 0.0357, 0.9616, 0.947], ["Hg", "2a", 0.1764, 0.2341, 0.8294], ["Hg", "2a", 0.4667, 0.4938, 0.0744], ["Cd", "2a", 0.4942, 0.7773, 0.4995], ["As", "2a", 0.1479, 0.4234, 0.8739], ["As", "2a", 0.1953, 0.0452, 0.7739], ["I", "2a", 0.1857, 0.1808, 0.2413], ["I", "2a", 0.1994, 0.7552, 0.5947], ["I", "2a", 0.3651, 0.752, 0.1238], ["I", "2a", 0.3795, 0.4846, 0.4457]], "relaxed_in": "r²SCAN+rVV10", "starting_structure": "a calculated one from the Materials Project"}, "values": {"mean_charges_e": {"Hg": 0.28, "Cd": 0.81, "As": -0.02, "I": -0.48}, "mean_basin_volumes_Å3": {"Hg": 29.8, "Cd": 21.7, "As": 24.2, "I": 46.7}}, "ground_state": {"method": "r²SCAN+rVV10", "program": "our DFT code", "energy_above_hull_meV_per_atom": 0, "magnetic_order": "none"}, "notes_on_the_results": {"notes": ["The remaining notes are on the crystal's structure and ground state.", "The ground state's band edges weren't searched for again with spin–orbit coupling, so its gap with that may be too wide.", "At its size, the gap in r²SCAN+rVV10 is typically 20 to 40% too narrow, by our tests, and can be under half the real one."]}, "run_times": {"this_property": ["Our DFT code, r²SCAN+rVV10 single point with Bader charges (22 atoms, 48 k-points): 48 s on 16 vCPUs (AMD EPYC)."]}}